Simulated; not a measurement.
{"material": "amorphous Ti₆₁Ta₃₃Nb₆ oxide", "nominal_atomic_percent": {"Nb": 1.88, "O": 68.7, "Ta": 10.33, "Ti": 19.09}, "how_its_cells_were_made": "The learned potential PET-MAD-S 1.6 cooled 6 melts of about 99 atoms (starting temperature 3800 to 4500 K) at 83 to 98 K/ps, with its pressure corrected to DFT's, to 45% of their starting temperature, and then to 300 K in a few ps. VASP, in r²SCAN+rVV10 without spin, then relaxed each glass's atoms and volume at 0 K. Springs kept the hot anions from pairing. So fast a quench leaves more disorder than a real glass has, and the composition may really crystallise or unmix.", "cell": "Number 1 of 6. One cell's values scatter about the glass's.", "atoms_in_the_cell": {"Nb": 2, "O": 68, "Ta": 10, "Ti": 19}, "structure": {"method": "A learned potential's quench, last relaxed in r²SCAN+rVV10 by our DFT code.", "cubic_cell_side_angstrom": 10.915, "positions_angstrom": {"Nb": [[6.64, 3.31, 4.31], [5.71, 6.39, 4.08]], "O": [[6.33, 7.41, 2.37], [0.56, 7.76, 0.28], [2.45, 0.16, 2.8], [9.49, 10.0, 8.62], [6.37, 7.26, 5.55], [7.04, 0.37, 10.23], [2.72, 9.49, 5.11], [4.66, 5.39, 2.04], [9.3, 10.73, 4.83], [5.64, 1.29, 7.95], [9.21, 1.06, 1.97], [3.03, 2.59, 8.2], [3.15, 1.97, 1.37], [5.0, 10.8, 1.17], [2.56, 1.83, 4.71], [9.18, 3.93, 7.47], [1.17, 9.1, 8.74], [8.91, 8.72, 6.31], [0.35, 4.75, 9.61], [2.52, 3.81, 2.8], [9.25, 6.36, 1.5], [8.35, 3.86, 1.23], [0.41, 2.4, 1.7], [6.58, 9.95, 6.16], [5.7, 3.03, 0.26], [10.2, 7.16, 9.22], [5.23, 4.73, 4.72], [2.47, 9.7, 0.27], [0.88, 5.33, 1.14], [10.43, 1.42, 7.11], [7.89, 6.55, 7.49], [8.54, 7.69, 3.88], [9.48, 2.07, 9.84], [6.29, 5.69, 10.8], [2.24, 7.52, 6.57], [7.21, 3.01, 9.18], [10.87, 10.64, 0.04], [10.76, 6.08, 6.79], [8.87, 8.6, 10.9], [2.42, 5.15, 8.11], [1.95, 7.11, 2.66], [4.11, 0.95, 9.85], [8.82, 5.21, 9.94], [5.8, 8.45, 0.04], [1.17, 2.15, 10.14], [0.13, 1.73, 4.21], [0.51, 7.87, 4.52], [5.32, 2.82, 2.95], [7.11, 1.27, 4.32], [2.09, 5.68, 4.78], [6.98, 8.83, 8.6], [1.09, 3.62, 6.34], [7.39, 9.62, 1.73], [3.48, 6.82, 10.84], [3.63, 9.94, 7.92], [8.62, 3.17, 3.82], [2.04, 0.56, 6.88], [8.05, 0.95, 7.19], [0.23, 9.81, 6.26], [10.61, 4.93, 3.49], [9.97, 9.21, 2.62], [6.54, 2.93, 6.06], [4.51, 0.81, 5.91], [5.05, 10.22, 3.74], [4.06, 8.35, 1.88], [4.13, 7.36, 4.18], [7.35, 5.18, 3.57], [3.25, 4.1, 10.78]], "Ta": [[1.75, 1.95, 2.93], [9.38, 5.75, 8.04], [4.3, 3.58, 1.52], [10.5, 6.01, 10.87], [2.04, 9.41, 7.07], [10.6, 9.14, 9.87], [2.09, 3.71, 9.42], [9.9, 8.85, 4.55], [7.24, 9.4, 10.32], [2.45, 7.93, 0.96]], "Ti": [[9.57, 10.66, 6.85], [10.63, 1.53, 0.21], [3.76, 0.92, 7.78], [5.2, 6.78, 0.8], [0.99, 1.92, 5.94], [7.36, 4.22, 10.66], [9.07, 1.32, 3.62], [8.92, 4.76, 2.74], [1.36, 5.29, 2.95], [5.93, 1.68, 9.71], [7.19, 8.33, 6.79], [8.86, 2.33, 8.17], [3.44, 0.31, 0.52], [3.55, 0.04, 4.44], [1.53, 5.45, 6.59], [6.43, 0.84, 6.07], [2.38, 7.55, 4.63], [8.58, 8.19, 2.09], [5.6, 9.4, 2.23]]}}, "density": {"method": "The volume that VASP's r²SCAN+rVV10 gave after the learned potential's quench.", "known_error": "It was 4% from the measured density (root mean square) in 45 oxide glasses and dense films.", "g_per_cm3": 5.1}, "thermal_conductivity": {"method": "Calculated by the harmonic theory of Allen and Feldman, in r²SCAN+rVV10 without spin, by our plane-wave PAW DFT code. That relaxed the cell's atoms again at its volume, to 0.003 eV/Å, and found its force constants by perturbation theory, at 500 eV and Γ. They were interpolated to 4×4×4 wavevectors, with the long-ranged forces of the Born charges. A mode's diffusivity sums its couplings to the others by the heat flux, and we gave that sum's delta function a Gaussian's standard deviation of 1.2 meV, which is four spacings of the lower half of the modes. The modes have Bose–Einstein statistics, and the structure is frozen at every temperature. Anharmonicity, the long free paths of sound waves, any electrons' heat and a film's interfaces are left out.", "known_error": "It usually reads low, and it failed its check on films. For about 55 bulk oxide glasses at room temperature, it gave a median 0.8 of the measured value, and 0.65 to 1.1 for eight in ten. About a quarter of those were measured as diffusivities, which we multiplied by our own heat capacities. For 19 oxide and nitride films the median was 0.8 too, but that range was 0.5 to 1.6, and it predicted the changes between one laboratory's films no better than assuming none. In–Zn and In–Ga–Zn oxides read 0.45 to 0.75, and no oxide of Hf or Zr could be checked. Other temperatures are nearly unchecked, and the cold values can be much lower still, as Si₃N₄'s was at 100 K.", "at_300_k_w_per_m_k": 0.846, "along_x_y_and_z_at_300_k_w_per_m_k": [0.809, 0.895, 0.834], "by_temperature_w_per_m_k": {"100 K": 0.395, "150 K": 0.562, "200 K": 0.687, "250 K": 0.778, "300 K": 0.846, "400 K": 0.934, "500 K": 0.986, "600 K": 1.02}}, "dielectric_response": {"method": "Perturbation theory in r²SCAN+rVV10 by our DFT code, on a shifted 2×2×2 mesh, with the ions' part from the harmonic modes at Γ. One soft mode can dominate that part in a cell.", "known_error": "These weren't themselves checked against measurements. In 356 oxide cells both constants were a median 2% above those of a method in VASP, whose static constant erred by about 25% against measured oxides. That one was 1.6 to 1.8 times too high for five of nine films with much La or Zr, and only 0.4 to 0.6 of the four highest measured constants, those of Nb₂O₅, SrTa₂O₆, LaLuO₃ and a bismuth borate.", "electronic_dielectric_constant": 4.73, "static_dielectric_constant": 24.9, "mean_born_charges_e": {"Nb": 6.06, "O": -2.57, "Ta": 6.22, "Ti": 5.28}}, "run_times": ["r²SCAN+rVV10 relaxation, perturbation theory with a field and Allen–Feldman sums in our DFT code (99 atoms): 572 s on 16 vCPUs (AMD EPYC)."]}